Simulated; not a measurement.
{"material": "amorphous Ta₀.₉Si₀.₁O₂.₄₅ on SiGe", "family": "amorphous insulators on silicon, germanium and other cubic channels", "design": {"channel": "SiGe", "host": "Ta", "guest": "Si", "share": 0.1, "nitrogen": 0}, "what": "one cell of amorphous Ta₀.₉Si₀.₁O₂.₄₅", "formula": "Ta26O71Si3", "method": "Quenched from the melt with the learned potential PET-MAD, which also gave the vibrations, and relaxed with its cell in r²SCAN (our DFT code). The gap with vibrations is from one snapshot, so its difference from the gap at rest is noisy. A gap is at Γ. It passes over one filled level for every 20 anions, and up to as many empty ones that are spread over fewer than ten atoms. The optical permittivity is from r²SCAN in VASP.", "check_against_measurements": {"summary": "This method failed its check, against internal photoemission from one group on 12 channels and photoemission from seven groups on silicon. Between channels, a change in the insulator's conduction edge over the channel's valence edge was 0.68 eV off (root mean square), where 0.5 was allowed and predicting no change gives 0.70. A change of insulator was 0.69 eV off for electrons, against 0.64, and 0.87 for holes, against 0.92. Without silica, both were about twice as far off as predicting no change. Against internal photoemission, the conduction edges of insulators other than silica lay 0.5 eV too low on silicon, on average, and 0.5 eV too high on germanium. Barriers for holes were 0.7 eV too high on average, and Al₂O₃'s and HfO₂'s on silicon 0.9 to 2.3 eV too high. Nine of the alloy channels weren't compared, SiGe among them. The channel's gap, which the barrier for electrons subtracts, is unchecked, as are the density, the permittivity and the bonds.", "properties": {}}, "caveats": ["By our own rule, a cell is partly crystallised if its cations' strongest Bragg peak is over half a perfect crystal's. Glassy ones have 0.15 to 0.4 of it, and some lie between.", "The hybrid's gaps of these glasses can miss those of real films by about 2 eV either way. Silica's is 9.9 eV against a measured 8.9 (Afanas'ev and Stesmans, 2000)."], "quench_ps": 14.1, "partly_crystallised": false, "density_g_cm3": 6.455, "optical_permittivity_zz": 3.877, "gap_ev": {"r2scan": 4.062, "hse06": 5.134, "dielectric_dependent_pbe0": 5.975, "dielectric_dependent_pbe0_with_vibrations": 5.533}, "cations": {"Si": {"anions_around": 4.0, "median_bond_angstrom": 1.631}, "Ta": {"anions_around": 5.5, "median_bond_angstrom": 1.942}}, "largest_force_left_ev_angstrom": 0.033, "structure_from_learned_potential": {"lattice_angstrom": [[11.507, 0.0, 0.0], [0.0, 11.507, 0.0], [0.0, 0.0, 11.507]], "sites_fractional": [["O", 0.9729, 0.0723, 0.5846], ["O", 0.5733, 0.92, 0.5423], ["O", 0.3482, 0.3742, 0.6718], ["Si", 0.0339, 0.8609, 0.8264], ["Ta", 0.6971, 0.6335, 0.7537], ["O", 0.8514, 0.0668, 0.8734], ["O", 0.0102, 0.1372, 0.2902], ["Ta", 0.544, 0.2109, 0.8264], ["O", 0.1252, 0.3246, 0.6292], ["O", 0.7938, 0.242, 0.0377], ["Ta", 0.6631, 0.7752, 0.4631], ["O", 0.5038, 0.0974, 0.704], ["O", 0.0157, 0.2653, 0.0608], ["Ta", 0.3692, 0.2036, 0.0854], ["O", 0.2171, 0.9832, 0.3003], ["O", 0.5009, 0.7246, 0.4743], ["O", 0.1036, 0.9423, 0.1181], ["O", 0.876, 0.0743, 0.1388], ["O", 0.5163, 0.3111, 0.3249], ["O", 0.4821, 0.0584, 0.3107], ["Ta", 0.76, 0.0747, 0.0041], ["Ta", 0.3086, 0.7162, 0.8454], ["O", 0.3907, 0.5351, 0.2535], ["O", 0.8974, 0.286, 0.684], ["O", 0.1615, 0.5393, 0.2031], ["O", 0.6207, 0.0945, 0.9153], ["O", 0.7424, 0.062, 0.3497], ["O", 0.384, 0.4464, 0.4804], ["Ta", 0.0263, 0.3802, 0.7519], ["O", 0.5472, 0.5566, 0.7253], ["Ta", 0.9494, 0.9037, 0.5541], ["O", 0.5186, 0.2198, 0.136], ["Ta", 0.4961, 0.4375, 0.6255], ["O", 0.5703, 0.3072, 0.6809], ["Si", 0.8275, 0.7828, 0.9891], ["Ta", 0.2581, 0.3375, 0.5312], ["Ta", 0.6105, 0.0713, 0.5851], ["O", 0.1053, 0.5696, 0.4769], ["O", 0.5984, 0.1734, 0.4646], ["Ta", 0.7811, 0.5978, 0.2188], ["O", 0.7502, 0.0909, 0.6668], ["O", 0.9796, 0.3612, 0.2777], ["Ta", 0.0492, 0.9823, 0.2746], ["Ta", 0.5697, 0.6274, 0.002], ["Ta", 0.0703, 0.4915, 0.3283], ["Ta", 0.9103, 0.2391, 0.1901], ["O", 0.928, 0.5763, 0.2931], ["O", 0.1322, 0.368, 0.8824], ["O", 0.9493, 0.9169, 0.7273], ["O", 0.1974, 0.1584, 0.986], ["O", 0.3505, 0.9652, 0.4931], ["O", 0.9511, 0.8037, 0.9251], ["O", 0.6551, 0.057, 0.1518], ["O", 0.4674, 0.5164, 0.0479], ["O", 0.6787, 0.5334, 0.9217], ["O", 0.732, 0.7391, 0.8914], ["O", 0.9058, 0.4098, 0.8802], ["Ta", 0.3325, 0.0796, 0.3618], ["Ta", 0.1322, 0.6532, 0.6187], ["O", 0.1032, 0.9734, 0.8758], ["O", 0.9113, 0.8872, 0.2618], ["Ta", 0.3045, 0.5149, 0.1108], ["O", 0.2524, 0.7454, 0.5355], ["O", 0.0046, 0.7522, 0.5866], ["O", 0.3021, 0.1896, 0.2371], ["O", 0.3558, 0.0385, 0.0609], ["O", 0.6502, 0.8539, 0.3108], ["O", 0.7403, 0.6649, 0.3757], ["O", 0.2918, 0.3609, 0.0791], ["O", 0.5918, 0.4816, 0.4962], ["O", 0.4159, 0.237, 0.9146], ["O", 0.7555, 0.2594, 0.255], ["O", 0.1313, 0.7681, 0.7781], ["O", 0.3853, 0.8172, 0.7184], ["O", 0.0293, 0.1946, 0.8285], ["O", 0.7714, 0.9031, 0.0453], ["O", 0.1752, 0.3765, 0.3947], ["O", 0.8492, 0.6982, 0.0996], ["Ta", 0.512, 0.4662, 0.3488], ["Ta", 0.2091, 0.9819, 0.0039], ["O", 0.6909, 0.7309, 0.6245], ["O", 0.2756, 0.846, 0.9485], ["O", 0.2685, 0.6141, 0.7225], ["O", 0.6446, 0.5039, 0.2645], ["Ta", 0.7582, 0.9492, 0.239], ["O", 0.6552, 0.3184, 0.8823], ["Ta", 0.7752, 0.3954, 0.9655], ["Ta", 0.9068, 0.1287, 0.7216], ["O", 0.4696, 0.7112, 0.9037], ["Si", 0.0945, 0.2464, 0.9459], ["O", 0.8032, 0.8812, 0.497], ["O", 0.6357, 0.6838, 0.1343], ["O", 0.8043, 0.4657, 0.1128], ["O", 0.8084, 0.5419, 0.7135], ["Ta", 0.3921, 0.8238, 0.5569], ["O", 0.051, 0.533, 0.7068], ["O", 0.2708, 0.6119, 0.9782], ["O", 0.0523, 0.9233, 0.4304], ["Ta", 0.6146, 0.1733, 0.2851], ["O", 0.3087, 0.1916, 0.486]]}, "structure_after_r2scan": {"lattice_angstrom": [[11.479, -0.196, -0.086], [-0.196, 12.105, -0.101], [-0.086, -0.101, 10.973]], "sites_fractional": [["O", 0.9854, 0.0473, 0.6134], ["O", 0.5688, 0.9179, 0.5334], ["O", 0.3317, 0.4022, 0.6794], ["Si", 0.0303, 0.8467, 0.8287], ["Ta", 0.7142, 0.6304, 0.7509], ["O", 0.861, 0.06, 0.8682], ["O", 0.0116, 0.1506, 0.3126], ["Ta", 0.5471, 0.2089, 0.8145], ["O", 0.1249, 0.3134, 0.6314], ["O", 0.8063, 0.2379, 0.0356], ["Ta", 0.6525, 0.7777, 0.4645], ["O", 0.5244, 0.1023, 0.6802], ["O", 0.0284, 0.2697, 0.0778], ["Ta", 0.3643, 0.1984, 0.08], ["O", 0.2048, 0.0007, 0.2933], ["O", 0.4921, 0.7285, 0.4769], ["O", 0.0866, 0.9623, 0.107], ["O", 0.8841, 0.0764, 0.1511], ["O", 0.5248, 0.3175, 0.3138], ["O", 0.4782, 0.0638, 0.3197], ["Ta", 0.767, 0.0785, 0.0032], ["Ta", 0.3076, 0.7219, 0.8595], ["O", 0.3991, 0.5282, 0.2439], ["O", 0.9038, 0.2859, 0.6723], ["O", 0.1625, 0.5191, 0.1907], ["O", 0.6343, 0.1027, 0.907], ["O", 0.7141, 0.052, 0.3756], ["O", 0.388, 0.4308, 0.4754], ["Ta", 0.0296, 0.3822, 0.7514], ["O", 0.5523, 0.5636, 0.748], ["Ta", 0.9491, 0.8891, 0.5553], ["O", 0.5195, 0.2109, 0.128], ["Ta", 0.485, 0.4508, 0.6384], ["O", 0.5508, 0.3224, 0.6836], ["Si", 0.8276, 0.7908, 0.9995], ["Ta", 0.2544, 0.3347, 0.5301], ["Ta", 0.6268, 0.0697, 0.5521], ["O", 0.1216, 0.567, 0.4709], ["O", 0.5977, 0.1958, 0.4666], ["Ta", 0.7851, 0.5997, 0.2265], ["O", 0.7581, 0.0989, 0.6494], ["O", 0.9657, 0.3653, 0.2948], ["Ta", 0.0331, 0.0012, 0.2709], ["Ta", 0.5697, 0.6103, 0.9802], ["Ta", 0.0713, 0.4884, 0.3255], ["Ta", 0.9157, 0.2388, 0.2038], ["O", 0.9347, 0.5759, 0.2968], ["O", 0.1366, 0.3701, 0.8902], ["O", 0.9307, 0.867, 0.7279], ["O", 0.195, 0.1586, 0.9826], ["O", 0.3415, 0.9663, 0.496], ["O", 0.9584, 0.8085, 0.9478], ["O", 0.6588, 0.0596, 0.1515], ["O", 0.4638, 0.5007, 0.0165], ["O", 0.6998, 0.5287, 0.9148], ["O", 0.7408, 0.7343, 0.8929], ["O", 0.9071, 0.4088, 0.8771], ["Ta", 0.326, 0.0808, 0.3707], ["Ta", 0.1375, 0.655, 0.6176], ["O", 0.1052, 0.9636, 0.8509], ["O", 0.8966, 0.9001, 0.2665], ["Ta", 0.3083, 0.5007, 0.0998], ["O", 0.2549, 0.7486, 0.5332], ["O", 0.0172, 0.7482, 0.5598], ["O", 0.3068, 0.1892, 0.2388], ["O", 0.351, 0.0404, 0.0504], ["O", 0.6389, 0.8479, 0.2983], ["O", 0.7393, 0.6764, 0.3748], ["O", 0.2984, 0.3504, 0.0724], ["O", 0.5844, 0.5007, 0.5081], ["O", 0.414, 0.2197, 0.8975], ["O", 0.7583, 0.2451, 0.265], ["O", 0.1233, 0.7545, 0.7828], ["O", 0.3812, 0.8273, 0.7282], ["O", 0.0247, 0.2046, 0.8365], ["O", 0.7693, 0.9081, 0.0458], ["O", 0.1716, 0.3733, 0.3914], ["O", 0.8409, 0.7108, 0.1158], ["Ta", 0.5167, 0.4635, 0.3491], ["Ta", 0.2016, 0.9842, 0.9947], ["O", 0.6883, 0.7301, 0.626], ["O", 0.2591, 0.843, 0.9642], ["O", 0.2764, 0.6267, 0.723], ["O", 0.6554, 0.5015, 0.2758], ["Ta", 0.7442, 0.9518, 0.2454], ["O", 0.6506, 0.3167, 0.8916], ["Ta", 0.7785, 0.3931, 0.969], ["Ta", 0.9102, 0.1367, 0.7201], ["O", 0.4661, 0.7152, 0.9168], ["Si", 0.1006, 0.2525, 0.9541], ["O", 0.7984, 0.8792, 0.4972], ["O", 0.6297, 0.6541, 0.1253], ["O", 0.8086, 0.4661, 0.1181], ["O", 0.824, 0.5505, 0.6956], ["Ta", 0.3916, 0.8334, 0.5608], ["O", 0.0624, 0.5251, 0.6994], ["O", 0.2699, 0.61, 0.9808], ["O", 0.0466, 0.9383, 0.4282], ["Ta", 0.607, 0.1783, 0.2841], ["O", 0.3037, 0.1924, 0.4947]]}, "run_times": ["r²SCAN and HSE06 on the channel's crystal in our DFT code (8 atoms): 40 s on 16 vCPUs (AMD EPYC).", "melt, quench and vibrations of the glass with PET-MAD, 6 runs (100 atoms): 1,555 to 1,980 s each on 4 vCPUs (AMD EPYC).", "r²SCAN relaxation of the glass in our DFT code, 6 runs (100 atoms): 198 to 371 s each on 16 vCPUs (AMD EPYC, Intel Xeon).", "levels of the glass in our DFT code, once with HSE06 and twice with dielectric-dependent PBE0, 6 runs (100 atoms): 230 to 503 s each on 16 vCPUs (AMD EPYC, Intel Xeon).", "melt and quench of the insulator on the channel with PET-MAD, 10 runs (218 atoms): 597 to 1,626 s each on 16 vCPUs (AMD EPYC, Intel Xeon).", "r²SCAN relaxation of the stack in our DFT code, 10 runs (218 atoms): 167 to 745 s each on 16 vCPUs (AMD EPYC, Intel Xeon)."]}